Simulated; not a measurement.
{"reaction": "[Ru(H₂O)₆]²⁺ + CH₂N₅⁻ ⇌ [Ru(CH₂N₅)(H₂O)₅]⁺ + H₂O", "what": "Binding of CH₂N₅⁻, to give Ru(II) with 1 × 5-aminotetrazolate, at a net charge of +1", "ligand": {"name": "5-aminotetrazolate", "as_a_neutral_molecule": "CH₃N₅", "SMILES_without_its_movable_protons,_and_with_its_donors_numbered": "Nc1[n-:1][n:2][n:3][n:4]1"}, "about": "An equilibrium in water at 25 °C and infinite dilution, of the sort that decides what wet etches, cleans and polishes dissolve and keep in solution. A complex here has one central atom, and is given in its lowest form found, with whatever number of bound waters that has. Ions and ligands are crossed to fill series, so many of these species would really precipitate, polymerise or react further, or form too slowly to be seen, and none of that is considered.", "series": ["Binding of CH₂N₅⁻, to give M(II) with 1 × 5-aminotetrazolate, at a net charge of +1", "Binding of L, with a charge of −1, to give Ru(II) with 1 × L, at a net charge of +1", "Binding of CH₂N₅⁻, to give Ru(II) with n × 5-aminotetrazolate, at a net charge of +2 − n"], "method": {"solvent": "There are two models of the water, both inside a continuum. The fuller one gives each solute 12 explicit outer waters, beyond any that are bound to its centre. The other has no outer waters. The continuum has no hydrogen bonds, and hydrates small or highly charged ions too weakly, so without outer waters a reaction that neutralises charge is often too favourable by many powers of ten.", "structures": "The learned potential OrbMol-v2, with a cheap continuum and corrections from DFT, searched the number of bound waters, the donors, the protons' places, the shape and the conformation. The lowest forms were then relaxed in B3LYP-D4 by PySCF, in C-PCM water with SMD's radii, with def2-SVP on H to F, def2-TZVP on heavier atoms (less the main groups' f functions), and diffuse functions on N, chalcogens and halogens. They were ranked by their free energy in ωB97M-V, the main method, less 8 kJ/mol for each bound water, which is our estimate of its gain from outer waters. The lowest was given outer waters, as were any close second and any likely form with one or two more bound waters, which may last only among outer ones. The lowest of those was then taken, by that method and the potential's vibrations, or by DFT's own where those were in doubt. It's used in every method. The model with no outer waters uses the form from which that cluster was begun, which needn't be its own lowest. Except under its clusters, a species is described below as it is with no outer waters.", "outer_waters": "The learned potential searched about 250 arrangements of the outer waters on that form, and B3LYP-D4 relaxed the whole of the likeliest cluster in which the solute keeps its protons and ligands. Its vibrations are from one-sided differences of DFT's forces, less the potential's estimate of their anharmonic error. A solute X has the chemical potential of X(H₂O)₁₂, less that of (H₂O)₁₂ at a twelfth of the liquid's concentration. One minimum so stands for the liquid's many arrangements. Bound waters may come off as it relaxes, which leaves more than 12 outer ones, and those further ones are subtracted at water's own chemical potential. The solute's conformation isn't searched again among the waters, so it may keep an inner hydrogen bond that they would really open. A free ligand, or an ion with only water's ligands, usually has the mean of two or three independent searches. Any CCSD(T) value with outer waters is ωB97M-V's, plus what CCSD(T) changes in the reaction without them, in which each proton is for this counted as H₃O⁺ less H₂O. There is none if a species has another form among the waters.", "free_energies": "All methods share the terms for nuclear motion: a rigid rotor with B3LYP-D4's unscaled harmonic vibrations, from differences of its forces, with Grimme's free-rotor entropy for modes under about 100 cm⁻¹. Small imaginary wavenumbers, which waters' nearly free turns often give, count as real. The terms include the spin's multiplicity and the symmetry number, which for a complex and its clusters is that of its donors on the nearest ideal polyhedron, halved if it's chiral and its ligand isn't. A linear complex has the whole molecule's, if that is larger. Other forms, conformers and orbital degeneracy aren't counted. Solutes are at 1 mol/L, and water is the pure liquid.", "energies": "Final energies are single points by PySCF, in the def2-TZVPD basis with density fitting, in SMD's continuum of water at 25 °C, with SMD18's radii for Br and I and at least 2 Å for each metal. Elements past Kr have def2's scalar-relativistic core potentials, and there is no other relativity, no spin–orbit coupling and no counterpoise correction. The second continuum is C-PCM, with 1.2 times the van der Waals radii (1.32 Å for H, and at least 2.4 Å for metals) and no surface tensions. The values in a vacuum are on the same structures. There most ions with two or more negative charges don't bind their last electrons, which only the basis holds in. CCSD(T) is a composite estimate of its basis limit in a vacuum, with ωB97M-V's solvation energy added: Hartree–Fock in quadruple zeta, MP2's correlation extrapolated from triple and quadruple zeta (both by PySCF), and Psi4's DLPNO-CCSD(T) less its local MP2 in triple zeta, with its normal cut-offs, but for a tight one on pairs and looser ones on triples. The bases are jun-cc-pV(n+d)Z for H, B to F and Al to Cl, cc-pwCVnZ for the d block, and aug-cc-pwCVnZ less its highest diffuse shell for the heavier p block, with core potentials from Cu on. The d block's outer cores and the heavier p block's d shells are correlated, and other cores are frozen. On 14 small reactions of ours, the local approximation was 0.014 eV (0.6% of their mean size) from canonical CCSD(T) on average, and at most 0.04 eV (3%), and bound every complex a little too weakly. ", "water": "With outer waters, a water molecule's chemical potential is the step from (H₂O)₁₂ to (H₂O)₁₃, by the means of about 16 searches of each. Without them, it's that of one molecule in the continuum, at 55.34 mol/L.", "properties": "Charges, spins and Wiberg's bond orders are of ωB97M-V's orbitals in SMD, in intrinsic atomic orbitals that are built on the free atoms' Hartree–Fock orbitals. The frontier levels are that calculation's too, where the lowest empty one is often a diffuse state, and the dipole is about the centre of mass.", "tests": "Of 464 species that were searched again with twice the starts, 13 came out over 14 kJ/mol lower with outer waters, which is 2.5 powers of ten in a constant, and 13 as much higher. The largest fall was 25 kJ/mol. Of 925 searches of outer waters on ions that had several, 1 ended over 25 kJ/mol above their middle one, or the lower of two. Such a stray is left out, but wouldn't be noticed in a complex with a ligand, which nearly always has only one. In 189 reactions with no outer waters, ωB97M-V/def2-QZVPPD was 2.9 kJ/mol from the main method on average (4.2% of their free energies' mean size). In 189 reactions with no outer waters, ωB97M-V by Psi4 was 0.9 kJ/mol from the main method on average (1.3% of their free energies' mean size).", "runs": "The runs below include those on rival forms, whose warnings needn't apply to the forms that are used."}, "doubts": ["Some of these results are doubtful; see the notes after them."], "results": [{"model": "with 12 outer waters", "equation": "[Ru(H₂O)₆]²⁺ + CH₂N₅⁻ ⇌ [Ru(CH₂N₅)(H₂O)₅]⁺ + H₂O", "known_error": "Against 553 binding constants that were measured, or follow from measured constants, ωB97M-V's values with 12 outer waters were 2.5 powers of ten off on average (50% of their mean size), with a mean error of +1.8. The other methods' average misses were: PBE0-D3(BJ) 3.3, r²SCAN-D4 2.9, CCSD(T) 2.5 (on 131). Between like-charged cases that differ only in the ion or the ligand, the 2741 changes were off by 67% of their measured mean size, and 92% of the 1754 of a power of ten or more had the right sign. Within one oxidation state, the 2708 changes were off by 67% of their measured mean size, and 92% of the 1736 of a power of ten or more had the right sign. The check of ωB97M-V, whose marks were 2 powers of ten, 50% and 85%, was missed. For the 270 with a ligand that we class, like this one, as binding by one donor, the mean error was +0.3, with a standard deviation of 1.9. For the 137 with this case's charges, the mean error was +1.3, with a standard deviation of 2.0. Too few have this ion or this ligand to give an error for those.", "scatter": "Independent searches of one solute's outer waters scatter by about 6 kJ/mol, which here is a standard deviation of about 1.3 in the value.", "log₁₀ K of binding": {"ωB97M-V": 9.7, "PBE0-D3(BJ)": 12.7, "r²SCAN-D4": 14.7, "CCSD(T)": 10.4}, "agreement": "The 4 methods agree in sign, and span 5.0, or 52% of ωB97M-V's value. They share the structures and the model of the water, whose errors aren't in that spread."}, {"model": "with no outer waters", "equation": "[Ru(H₂O)₆]²⁺ + CH₂N₅⁻ ⇌ [Ru(CH₂N₅)(H₂O)₅]⁺ + H₂O", "known_error": "Against 553 binding constants that were measured, or follow from measured constants, ωB97M-V's values with no outer waters were 9.3 powers of ten off on average (185% of their mean size), with a mean error of +9.3. The other methods' average misses were: PBE0-D3(BJ) 10.0, r²SCAN-D4 10.1, LC-ωPBE-D3(BJ) 10.4, CCSD(T) 9.1 (on 188). Between like-charged cases that differ only in the ion or the ligand, the 2741 changes were off by 121% of their measured mean size, and 93% of the 1754 of a power of ten or more had the right sign. Within one oxidation state, the 2708 changes were off by 120% of their measured mean size, and 93% of the 1736 of a power of ten or more had the right sign. The check of ωB97M-V, whose marks were 2 powers of ten, 50% and 85%, was missed. For the 270 with a ligand that we class, like this one, as binding by one donor, the mean error was +6.9, with a standard deviation of 5.1. For the 137 with this case's charges, the mean error was +7.7, with a standard deviation of 4.2. Too few have this ion or this ligand to give an error for those.", "log₁₀ K of binding": {"ωB97M-V": 12.6, "PBE0-D3(BJ)": 16.0, "r²SCAN-D4": 17.3, "LC-ωPBE-D3(BJ)": 14.3, "CCSD(T)": 13.3}, "agreement": "The 5 methods agree in sign, and span 4.7, or 37% of ωB97M-V's value. They share the structures and the model of the water, whose errors aren't in that spread.", "in_another_continuum": {"ωB97M-V in C-PCM": 14.3}}], "free_energy's_parts_kJ_per_mol": {"ωB97M-V energy in a vacuum": -904.4, "ωB97M-V SMD solvation": 805.9, "B3LYP-D4 nuclear motion, with spin and symmetry": 26.4, "total with no outer waters": -72.1, "ωB97M-V change to the model with outer waters": 16.5, "total with 12 outer waters": -55.6}, "species": [{"species": "[Ru(H₂O)₆]²⁺", "spin": "singlet", "spins_tried": ["singlet"], "coordination_number": 6, "shape": "octahedral", "bonds_to_the_centre": [{"donor": "H₂O", "B3LYP-D4_lengths_Å": [2.135, 2.136, 2.136, 2.136, 2.136, 2.136], "ωB97M-V_bond_orders": [0.29, 0.29, 0.29, 0.29, 0.29, 0.29]}], "ωB97M-V_charges_e": {"Ru": 0.95, "H₂O, on average": 0.18}, "most_positive_proton": {"on": "O", "ωB97M-V_charge_e": 0.436, "B3LYP-D4_bond_length_Å": 0.972}, "ωB97M-V_levels_eV": {"highest filled": -8.436, "lowest empty": 0.302}, "ωB97M-V_dipole_D": 0.05, "ωB97M-V_SMD_solvation_energy_kJ_per_mol": -910.0, "CCSD_T1_diagnostic": 0.0131, "B3LYP-D4_zero_point_energy_kJ_per_mol": 397.6, "B3LYP-D4_symmetric_stretch_of_the_bonds_to_the_centre_cm⁻¹": 395, "symmetry_number": 24, "searched": {"relaxations by the learned potential": 264, "constitutions ranked by DFT": 4, "forms that DFT began to relax": 5}, "its_clusters_with_outer_waters": [{"hydrogen_bonds_given_to_the_outer_waters": 12, "hydrogen_bonds_taken_from_them": 4, "ωB97M-V_charge_on_them_e": 0.64, "B3LYP-D4_bonds_to_the_centre_Å": {"H₂O": [2.15, 2.151, 2.154, 2.156, 2.156, 2.159]}, "ωB97M-V_chemical_potential_less_that_with_no_outer_waters_kJ_per_mol": -32.8}, {"hydrogen_bonds_given_to_the_outer_waters": 12, "hydrogen_bonds_taken_from_them": 5, "ωB97M-V_charge_on_them_e": 0.59, "B3LYP-D4_bonds_to_the_centre_Å": {"H₂O": [2.145, 2.152, 2.152, 2.159, 2.161, 2.165]}, "ωB97M-V_chemical_potential_less_that_with_no_outer_waters_kJ_per_mol": -34.3}, {"hydrogen_bonds_given_to_the_outer_waters": 12, "hydrogen_bonds_taken_from_them": 5, "ωB97M-V_charge_on_them_e": 0.61, "B3LYP-D4_bonds_to_the_centre_Å": {"H₂O": [2.147, 2.152, 2.154, 2.155, 2.155, 2.16]}, "ωB97M-V_chemical_potential_less_that_with_no_outer_waters_kJ_per_mol": -34.3}]}, {"species": "CH₂N₅⁻", "spin": "singlet", "most_positive_proton": {"on": "N", "ωB97M-V_charge_e": 0.323, "B3LYP-D4_bond_length_Å": 1.018}, "ωB97M-V_most_negative_donor's_charge_e": -0.46, "ωB97M-V_levels_eV": {"highest filled": -8.246, "lowest empty": 1.527}, "ωB97M-V_dipole_D": 6.86, "ωB97M-V_SMD_solvation_energy_kJ_per_mol": -283.6, "CCSD_T1_diagnostic": 0.0136, "B3LYP-D4_zero_point_energy_kJ_per_mol": 131.9, "symmetry_number": 1, "searched": {"relaxations by the learned potential": 176, "constitutions ranked by DFT": 1, "forms that DFT began to relax": 3}, "its_clusters_with_outer_waters": [{"hydrogen_bonds_given_to_the_outer_waters": 1, "hydrogen_bonds_taken_from_them": 5, "ωB97M-V_charge_on_them_e": -0.41, "ωB97M-V_chemical_potential_less_that_with_no_outer_waters_kJ_per_mol": 4.0}, {"hydrogen_bonds_given_to_the_outer_waters": 1, "hydrogen_bonds_taken_from_them": 6, "ωB97M-V_charge_on_them_e": -0.39, "ωB97M-V_chemical_potential_less_that_with_no_outer_waters_kJ_per_mol": 0.6}, {"hydrogen_bonds_given_to_the_outer_waters": 2, "hydrogen_bonds_taken_from_them": 6, "ωB97M-V_charge_on_them_e": -0.38, "ωB97M-V_chemical_potential_less_that_with_no_outer_waters_kJ_per_mol": 3.7}]}, {"species": "[Ru(CH₂N₅)(H₂O)₅]⁺", "spin": "singlet", "spins_tried": ["singlet"], "coordination_number": 6, "shape": "octahedral", "opposite_each_other": ["H₂O and H₂O", "H₂O and H₂O", "H₂O and ring N (like atom 2) of CH₂N₅"], "bonds_to_the_centre": [{"donor": "ring N (like atom 2) of CH₂N₅", "B3LYP-D4_lengths_Å": [1.992], "ωB97M-V_bond_orders": [0.51]}, {"donor": "H₂O", "B3LYP-D4_lengths_Å": [2.135, 2.136, 2.142, 2.145, 2.196], "ωB97M-V_bond_orders": [0.29, 0.29, 0.29, 0.29, 0.22]}], "ωB97M-V_charges_e": {"Ru": 0.88, "CH₂N₅": -0.65, "H₂O, on average": 0.15}, "most_positive_proton": {"on": "O", "ωB97M-V_charge_e": 0.435, "B3LYP-D4_bond_length_Å": 0.972}, "ωB97M-V_levels_eV": {"highest filled": -7.837, "lowest empty": 0.496}, "ωB97M-V_dipole_D": 10.75, "ωB97M-V_SMD_solvation_energy_kJ_per_mol": -356.9, "CCSD_T1_diagnostic": 0.0143, "B3LYP-D4_zero_point_energy_kJ_per_mol": 473.8, "symmetry_number": 4, "searched": {"relaxations by the learned potential": 660, "constitutions ranked by DFT": 58, "forms that DFT began to relax": 10}, "other_forms": [{"form": "[Ru(CH₂N₅)(H₂O)₅]⁺", "spin": "singlet", "shape": "octahedral", "donors": {"ring N (like atom 1) of CH₂N₅": 1, "H₂O": 5}, "free_energy_above_it_with_no_outer_waters_kJ_per_mol": {"ωB97M-V": 7.2, "PBE0-D3(BJ)": 10.4, "r²SCAN-D4": 15.7, "LC-ωPBE-D3(BJ)": 7.9}}], "B3LYP-D4_harmonic_wavenumbers_cm⁻¹": "72i 56i 35 57 71 90 119 122 129 159 163 166 175 209 245 282 283 292 339 349 357 382 390 392 396 457 500 560 564 575 631 636 673 692 718 726 754 766 779 842 1059 1096 1103 1207 1228 1303 1471 1540 1583 1587 1588 1595 1601 1614 3482 3548 3617 3650 3726 3728 3742 3769 3775 3795 3797 3813", "B3LYP-D4_atoms_Å": "Ru 0.000 0.000 0.000; N -0.942 -0.340 5.215; C -0.258 -0.356 4.021; N -0.835 -0.186 2.820; N 0.206 -0.206 1.970; N 1.334 -0.377 2.602; N 1.077 -0.475 3.915; H -0.461 -0.798 5.985; H -1.923 -0.601 5.151; O 0.137 2.127 0.122; O 2.137 -0.075 -0.169; O -0.297 0.222 -2.164; O -2.104 0.152 0.370; O -0.122 -2.116 -0.262; H -0.447 2.517 0.794; H 1.029 2.440 0.352; H 2.462 -0.260 0.735; H 2.476 -0.799 -0.722; H 0.257 -0.362 -2.707; H -0.108 1.119 -2.488; H -2.161 0.015 1.344; H -2.641 -0.553 -0.030; H 0.194 -2.623 0.506; H -1.029 -2.431 -0.415", "forms_compared_with_outer_waters": {"about": "Each is from its own search, and as DFT left it. Their free energies are by ωB97M-V and the learned potential's vibrations, and are unsure by about 10 kJ/mol. ", "forms": [{"form": "[Ru(CH₂N₅)(H₂O)₅]⁺", "spin": "singlet", "shape": "octahedral", "donors": {"ring N (like atom 2) of CH₂N₅": 1, "H₂O": 5}, "free_energy_kJ_per_mol": 0}, {"form": "[Ru(CH₂N₅)(H₂O)₅]⁺", "spin": "singlet", "shape": "octahedral", "donors": {"ring N (like atom 1) of CH₂N₅": 1, "H₂O": 5}, "free_energy_kJ_per_mol": 9}]}, "its_clusters_with_outer_waters": [{"hydrogen_bonds_given_to_the_outer_waters": 9, "hydrogen_bonds_taken_from_them": 8, "ωB97M-V_charge_on_them_e": 0.18, "B3LYP-D4_bonds_to_the_centre_Å": {"ring N (like atom 2) of CH₂N₅": [2.014], "H₂O": [2.148, 2.149, 2.15, 2.155, 2.201]}, "ωB97M-V_chemical_potential_less_that_with_no_outer_waters_kJ_per_mol": -23.6}], "the_first_cluster's_B3LYP-D4_atoms_Å": "Ru 0.000 0.000 0.000; N -0.950 1.239 5.101; C -0.361 0.660 4.008; N -0.739 0.882 2.740; N 0.141 0.180 2.001; N 0.994 -0.431 2.777; N 0.709 -0.147 4.055; H -0.784 0.765 5.985; H -1.916 1.530 4.973; O -0.073 2.126 -0.301; O 2.132 0.062 -0.311; O -0.236 -0.239 -2.175; O -2.136 -0.044 0.219; O -0.025 -2.140 0.200; H -0.685 2.593 0.341; H 0.828 2.523 -0.175; H 2.662 -0.464 0.342; H 2.358 -0.291 -1.209; H 0.646 -0.400 -2.589; H -0.589 0.588 -2.584; H -2.417 0.677 0.807; H -2.391 -0.875 0.711; H 0.838 -2.606 0.345; H -0.386 -2.536 -0.634; O 1.861 -3.557 -2.374; H 0.884 -3.493 -2.403; H 2.073 -3.610 -1.416; O 2.306 -0.942 -2.793; H 2.242 -1.935 -2.729; H 2.918 -0.736 -3.515; O 2.196 -1.230 6.131; H 1.671 -0.818 5.393; H 2.911 -0.599 6.305; O -2.355 -2.287 1.634; H -2.922 -3.006 1.318; H -1.461 -2.480 1.271; O -1.717 3.169 1.490; H -1.526 2.379 2.056; H -2.626 3.040 1.128; O 2.526 2.749 0.049; H 2.970 3.182 -0.695; H 2.613 1.782 -0.119; O 2.306 -3.515 0.397; H 2.273 -4.314 0.945; H 2.833 -2.851 0.908; O -3.611 1.188 -1.840; H -3.159 0.566 -1.235; H -2.867 1.635 -2.297; O 3.274 -1.366 1.666; H 2.486 -1.074 2.215; H 4.074 -1.098 2.141; O -4.206 2.792 0.337; H -4.632 3.619 0.064; H -4.051 2.289 -0.501; O -1.195 2.231 -2.768; H -0.852 2.854 -3.426; H -0.741 2.434 -1.915; O -0.900 -2.885 -2.248; H -1.788 -3.226 -2.435; H -0.916 -1.922 -2.448"}], "notes_on_the_results": {"doubts": ["[Ru(H₂O)₆]²⁺: In a cluster with outer waters: It has an imaginary wavenumber of 140i cm⁻¹, which was counted as real, so it may not be a minimum."]}, "run_times": ["a search by a learned potential (OrbMol-v2, with a cheap continuum), with single points by B3LYP-D4 in C-PCM water in PySCF, 3 runs (3 to 19 atoms): 18 to 139 s each on 8 vCPUs (AMD EPYC).", "relaxation of the likeliest forms by B3LYP-D4 in C-PCM water, in PySCF, 3 runs (19 to 24 atoms): 138 to 1,044 s each on 8 vCPUs (AMD EPYC, Intel Xeon).", "a search by a learned potential (OrbMol-v2, with a cheap continuum), with single points and forces by B3LYP-D4 in C-PCM water in PySCF (19 atoms): 185 s on 8 vCPUs (AMD EPYC).", "relaxation of the likeliest forms by B3LYP-D4 in C-PCM water, in PySCF, 2 runs (3 to 8 atoms): 17 to 67 s each on 4 vCPUs (AMD EPYC).", "vibrations by B3LYP-D4 in C-PCM water, in PySCF, 2 runs (3 to 8 atoms): 5 to 66 s each on 4 vCPUs (AMD EPYC).", "def2-TZVPD single points in PySCF, in four functionals in SMD water, and in ωB97M-V also in C-PCM and a vacuum, 10 runs (3 to 24 atoms): 11 to 1,393 s each on 4 vCPUs (AMD EPYC, Intel Xeon).", "vibrations by B3LYP-D4 in C-PCM water, in PySCF, 3 runs (19 to 24 atoms): 309 to 780 s each on 16 vCPUs (AMD EPYC, Intel Xeon).", "a search of outer waters by a learned potential (OrbMol-v2, with a cheap continuum), 8 runs (44 to 60 atoms): 732 to 1,487 s each on 32 vCPUs (AMD EPYC).", "relaxation with outer waters by B3LYP-D4 in C-PCM water, in PySCF, 8 runs (44 to 60 atoms): 413 to 1,488 s each on 16 vCPUs (AMD EPYC, Intel Xeon).", "vibrations with outer waters by B3LYP-D4 in C-PCM water, in PySCF, 12 runs (44 to 60 atoms): 1,327 to 2,946 s each on 32 vCPUs (AMD EPYC, Intel Xeon).", "def2-TZVPD single points in PySCF, in three functionals in SMD water, 6 runs (44 to 55 atoms): 691 to 1,195 s each on 16 vCPUs (AMD EPYC, Intel Xeon).", "a search by a learned potential (OrbMol-v2, with a cheap continuum), with single points by B3LYP-D4 in C-PCM water in PySCF (24 atoms): 411 s on 16 vCPUs (AMD EPYC).", "a search by a learned potential (OrbMol-v2, with a cheap continuum), with single points and forces by B3LYP-D4 in C-PCM water in PySCF, 2 runs (24 atoms): 502 to 601 s each on 16 vCPUs (AMD EPYC, Intel Xeon).", "def2-TZVPD single points in PySCF, in three functionals in SMD water, 2 runs (60 atoms): 1,287 to 1,290 s each on 32 vCPUs (AMD EPYC)."]}